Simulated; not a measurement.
{"formula": "InSn2SbSe5", "space_group": "Cmc2_1", "property": "effective masses", "method": {"name": "r²SCAN+rVV10 without spin–orbit coupling or phonons, as the bare bands' conductivity masses, averaged over each edge's carriers at 300 K", "program": "The DFT code and BoltzTraP2 26.3.1", "known_error": "In our tests against HSE06 with spin–orbit coupling, r²SCAN's mean masses were 8% off for the electrons of 12 semiconductors and 13% off for the holes of nine, which were mostly too light."}, "notes": ["The layers lie in the ac plane.", "A carrier's mass is the harmonic mean over directions.", "The distance to the next band is the least at one k-point, among the states within 0.1 eV of the edge.", "Spin–orbit coupling on its heavy atoms can change the masses markedly.", "Coordinates of k are in the reciprocal axes of the conventional cell.", "The remaining notes are on the crystal's structure and ground state.", "Without spin–orbit coupling, a narrow gap in r²SCAN+rVV10 of a compound of Sb, Te, Hg or Tl can be too wide as well as too narrow."], "values": {"electron_mass_mₑ": 0.3, "electron_masses_by_direction_mₑ": {"along a": 0.14, "along b": 0.5, "along c": 0.83}, "electron_mass_within_layers_mₑ": 0.25, "electron_density_of_states_mass_mₑ": 0.39, "effective_density_of_conduction_states_at_300_K_per_cm3": 6.2e+18, "conduction_bottom_at": "Γ", "distance_to_the_next_conduction_band_eV": 0.46, "hole_mass_mₑ": 0.77, "hole_masses_by_direction_mₑ": {"along a": 0.61, "along b": 0.86, "along c": 0.89}, "hole_mass_within_layers_mₑ": 0.72, "hole_density_of_states_mass_mₑ": 2.1, "effective_density_of_valence_states_at_300_K_per_cm3": 7.9e+19, "valence_top_at": "near k = (0.08, 0.92, 0.06)", "distance_to_the_next_valence_band_eV": 0.06}, "structure": {"cell": {"a": 4.057, "b": 18.187, "c": 13.382}, "sites": [["In", "4a", 0, 0.0471, 0], ["Sn", "4a", 0, 0.3632, 0.2362], ["Sn", "4a", 0, 0.3738, 0.8816], ["Sb", "4a", 0, 0.298, 0.5951], ["Se", "4a", 0, 0.0228, 0.3354], ["Se", "4a", 0, 0.1484, 0.5915], ["Se", "4a", 0, 0.1882, 0.948], ["Se", "4a", 0, 0.2075, 0.2506], ["Se", "4a", 0, 0.4678, 0.6184]], "relaxed_in": "r²SCAN+rVV10", "starting_structure": "a calculated one from the Alexandria database"}, "ground_state": {"method": "r²SCAN+rVV10", "program": "dft", "energy_above_hull_meV_per_atom": 39, "magnetic_order": "none"}, "run_times": {"this_property": ["r²SCAN+rVV10 single point with band energies, 7 runs (18 atoms, 80 k-points): from 12 s (bands at 1 k-point) to 2.2 min (bands at 320 k-points) on 16 vCPUs (AMD EPYC), summing to 9.3 min.", "BoltzTraP2, band interpolation and Boltzmann transport (18 atoms, 6 bands, 671 irreducible k-points): 14 s on 4 vCPUs (Intel Xeon).", "Together these used 2.5 vCPU-hours."]}}